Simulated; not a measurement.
{"formula": "AuP2", "space_group": "Cmmm", "property": "Mössbauer parameters", "of": {"nucleus": "197Au"}, "method": {"name": "r²SCAN", "program": "dft", "known_error": "Those of linear gold(I) were 11 to 38% too small, and those of square-planar gold(III) up to 1.9 mm/s off, most of all where the measured one is near zero."}, "notes": ["Spin–orbit coupling is left out, which can move the gradients at and beside Au. In our tests it moved some heavy elements' by next to nothing, and Bi's in Bi₂Se₃ by over half."], "structure": {"cell": {"a": 3.252, "b": 9.172, "c": 3.843}, "sites": [["Au", "2a", 0, 0, 0], ["P", "4j", 0, 0.1701, 0.5]], "relaxed_in": "r²SCAN", "starting_structure": "a calculated one from the Alexandria database"}, "values": {"sites": {"Au": {"isomer_shift_mm_per_s": null, "quadrupole_splitting_mm_per_s": 3.97, "Vzz_1e21_V_per_m2": 37.2, "asymmetry": 0.18, "Vzz_axis": "along a"}}}, "ground_state": {"method": "r²SCAN", "program": "dft", "energy_above_hull_meV_per_atom": 56, "magnetic_order": "none"}, "notes_on_the_results": {"notes": ["The parameters are for atoms at rest. Velocities are for the γ ray of 77.3 keV. The splitting has the sign of eQVzz, for the ground level's tabulated quadrupole moment Q of +547 mb (Stone, IAEA, INDC(NDS)-0833, 2021).", "At Au the isomer shift comes out as +2.42 mm/s.", "By Löwdin's projections in the DFT code, Au's d orbitals hold 9.55 electrons, and dxy + dx²−y² − (dxz + dyz)/2 − dz² is −0.21, with z along the axis of Vzz. These counts move charge from anions to cations, so they compare only between sites with like neighbours, and to about 0.03 electron. A positive imbalance makes Vzz more positive, but uneven p orbitals, which aren't counted, often outweigh it.", "The isomer shift is against a source in Pt, from the density at the nucleus by a straight line that is fitted to the measured shifts of 12 sites. It misses those by nearly a fifth of their range, so the shift isn't given as a value."]}, "run_times": {"this_property": ["r²SCAN single point with electric field gradients (3 atoms, 17,280 k-points): 27 s on 4 vCPUs (Intel Xeon).", "r²SCAN single point with electric field gradients on a coarser k-mesh as a check (3 atoms, 6,912 k-points): 65 s on 4 vCPUs (Intel Xeon).", "r²SCAN single point (3 atoms, 3,600 k-points): 19 s on 4 vCPUs (AMD EPYC).", "Together these used 7.4 vCPU-minutes."]}}